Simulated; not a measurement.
{"formula": "K2Ru(NO)(NO2)2Cl3", "space_group": "P2_1/m", "property": "relaxed structure and formation energy", "method": {"name": "r²SCAN", "program": "dft", "known_error": "On oxides and halides in our tests, it missed measured formation enthalpies by 0.07 eV per atom and volumes by 1% on average. Its competing phases and elements may have used one too. Put on one zero, their energies agreed within 0.13 meV per atom in nine of ten, but about one magnetic run in fifty ended in another state."}, "notes": ["The hull is built from a list of measured and predicted phases of these elements, in the same method. Most of those were relaxed by a learned potential and then loosely by DFT, which in a few left the potential's cell as it was.", "In our tests the cohesive energies of 22 transition metals missed by 0.4 eV per atom on average, and a compound carries its elements' errors in proportion.", "A label such as K1 counts that element's sites, in the structure's order.", "The gap in r²SCAN is typically 20 to 30% too narrow, by our tests."], "values": {"formation_energy_eV_per_atom": -0.968, "energy_above_hull_meV_per_atom": 37, "cohesive_energy_eV_per_atom": 3.86, "band_gap_eV": 2.44, "gap_is_direct": false, "least_direct_gap_eV": 2.52, "density_g_per_cm3": 2.55, "volume_Å3_per_atom": 18.99, "magnetic_order": "none", "dimensions_of_bonding": 3, "is_polar": false, "nearest_neighbours_Å": {"N–O": 1.14, "Ru–N": 1.73, "Ru–Cl": 2.33, "K–O": 2.78}, "neighbours": {"K1": "7 O (6 at 2.78 to 2.90 and 1 at 3.47 Å) and 2 Cl at 3.15 Å [1 more O at 3.65 Å]", "K2": "2 O at 2.84 Å (63° apart) and 6 Cl (5 at 3.23 to 3.32 and 1 at 3.74 Å) [2 more Cl at 3.87 Å]", "Ru": "3 N (1 at 1.73 and 2 at 2.07 Å) and 3 Cl (1 at 2.33 and 2 at 2.43 Å) [RuN₃Cl₃ octahedron, uneven bonds]", "N1": "1 O at 1.14 Å and 1 Ru at 1.73 Å (O–N–Ru 174°)", "N2": "2 O at 1.23 and 1.24 Å (120° apart) and 1 Ru at 2.07 Å", "Cl1": "1 Ru at 2.33 Å and 2 K at 3.32 and 3.74 Å", "Cl2": "1 Ru at 2.43 Å and 3 K (1 at 3.15, 1 at 3.23 and 1 at 3.28 Å)", "O1": "1 N at 1.14 Å and 1 K at 3.47 Å", "O2 and O3": "1 N at 1.23 to 1.24 Å and 2 K at 2.78 to 2.90 Å"}, "shortest_distances_of_other_pairs_Å": {"K–N": 3.3}, "lowest_mixture_of_other_formulas": [{"formula": "K2RuONCl5", "space_group": "Pnma", "share_of_atoms": 0.429, "formation_energy_eV_per_atom": -1.346, "structure_is_from": "the Materials Project"}, {"formula": "KNO3", "space_group": "Pnma", "share_of_atoms": 0.286, "formation_energy_eV_per_atom": -1.059, "structure_is_from": "the Materials Project"}, {"formula": "N2O4", "space_group": "Im-3", "share_of_atoms": 0.129, "formation_energy_eV_per_atom": -0.176, "structure_is_from": "the Materials Project"}, {"formula": "RuO2", "space_group": "P4_2/mnm", "share_of_atoms": 0.086, "formation_energy_eV_per_atom": -1.193, "structure_is_from": "the Materials Project"}, {"formula": "N2", "space_group": "Pa-3", "share_of_atoms": 0.071, "formation_energy_eV_per_atom": -0.016, "structure_is_from": "the Materials Project"}], "energy_above_that_mixture_meV_per_atom": 37}, "measured": ["The calculation began from the structure of COD 1533139 (Zhurnal Strukturnoi Khimii 43, 327, 2002).", "Measured on K2RuN3Cl3O5 (P-1): volume 18.68 Å³/atom (diffraction)."], "structure": {"cell": {"a": 6.897, "b": 7.653, "c": 10.322, "beta": 102.59}, "sites": [["K", "2e", 0.1047, 0.25, 0.1308], ["K", "2e", 0.7152, 0.25, 0.469], ["Ru", "2e", 0.385, 0.25, 0.7642], ["N", "2e", 0.5014, 0.25, 0.9311], ["N", "4f", 0.1953, 0.0565, 0.803], ["Cl", "2e", 0.208, 0.25, 0.5441], ["Cl", "4f", 0.4, 0.5258, 0.294], ["O", "2e", 0.5629, 0.25, 0.0434], ["O", "4f", 0.1304, 0.5561, 0.7206], ["O", "4f", 0.1542, 0.0526, 0.9141]], "relaxed_in": "r²SCAN", "before_relaxation": {"source": "a measured one from the Crystallography Open Database", "space_group": "P-1", "cell": {"a": 7.05, "b": 7.524, "c": 10.125, "alpha": 90.44, "beta": 103.17, "gamma": 90.51}, "sites": [["K", "2i", 0.1164, 0.2538, 0.1365], ["K", "2i", 0.2599, 0.7481, 0.5161], ["Ru", "2i", 0.3719, 0.2466, 0.7601], ["N", "2i", 0.1715, 0.4343, 0.7936], ["N", "2i", 0.1861, 0.0465, 0.8012], ["N", "2i", 0.4889, 0.2553, 0.9309], ["Cl", "2i", 0.209, 0.2324, 0.5353], ["Cl", "2i", 0.4126, 0.9726, 0.2904], ["Cl", "2i", 0.4271, 0.5214, 0.2963], ["O", "2i", 0.093, 0.5329, 0.7065], ["O", "2i", 0.1239, 0.9306, 0.7199], ["O", "2i", 0.1453, 0.4501, 0.9096], ["O", "2i", 0.1555, 0.0413, 0.9156], ["O", "2i", 0.4426, 0.7395, 0.9567]]}}, "notes_on_the_results": {"notes": ["DFT reaches this structure both by itself and after a learned potential has taken the relaxation's first steps. No distortion of lower symmetry was looked for, except any that an order of spins or orbitals brings, so the crystal may be unstable against one.", "The crystal's relaxation began in space group P-1 with 28 atoms in the primitive cell, and ended within 0.03 Å of the higher symmetry of space group P2_1/m.", "The formation energy is relative to bcc K, hcp Ru, N₂ molecules, Cl₂ molecules and O₂ molecules.", "Another structure of this formula, a measured one (COD 1533139) in space group P-1, is level with the crystal, and has nearly the same volume.", "No moments survive from a start with parallel spins.", "The band gap is indirect, from a point near k = (0.5, 0.42, 0) to the zone-boundary point k = (0, 0, 0.5). The least direct gap lies at a point near k = (0.5, 0.17, −0.5). Here k is in the reciprocal axes of the conventional cell."]}, "run_times": {"relaxation_and_ground_state": ["The learned potential PET-MAD, first guess at the structure, which DFT may not use (28 atoms): 13 s on 4 vCPUs (AMD EPYC).", "r²SCAN single point, 2 runs (28 atoms, 24 k-points, spin-polarised): 14 to 15 s each on 16 vCPUs (AMD EPYC).", "r²SCAN relaxation, 4 runs (28 atoms): from 14 s (12 k-points, 7 steps) to 24 s (80 k-points, 2 steps) on 16 vCPUs (AMD EPYC), summing to 81 s.", "r²SCAN single point with band energies, 3 runs (28 atoms, 18 k-points): from 14 s (bands at 30 k-points) to 20 s (bands at 81 k-points) on 16 vCPUs (AMD EPYC), summing to 51 s.", "Together these used 44 vCPU-minutes."]}}